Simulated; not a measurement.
{"subject": "Segregation of Sn in place of Ir to the Σ3 (111)[1-10] symmetric tilt boundary of IrAl (CsCl type)", "series": ["Guests in place of Ir at the Σ3 (111)[1-10] symmetric tilt boundary of IrAl (CsCl type), in which the guest changes", "Sn in place of Ir at the grain boundaries of IrAl (CsCl type), in which the boundary changes"], "method": "Plane-wave PAW r²SCAN, at a cutoff of 570 eV, with no spin–orbit coupling, zero-point energy or entropy. The periodic cell has 128 sites and one guest for every 0.62 nm² of the boundary, 8.5 Å from its images. Its size is fixed, and its second boundary, whose atoms are held, is 14.5 Å away. The learned potential PET-MAD proposed forms at the boundary from 24 starts. r²SCAN relaxed 2 of those forms, mostly the likeliest to be lowest. The perfect crystal, in a cell of 128 sites, was searched likewise. Throughout, the perfect crystal included, the guest replaces one Ir atom. It may prefer another sort of site, which isn't compared here. A guest beside a vacancy wasn't tried, and a large one may lie lower there. Relaxations ran to 0.015 eV/Å, looser than the program's default, on 6 k-points with a Gaussian smearing of 0.25 eV. Each energy is a single point on 32 k-points, at a smearing of 0.15 eV, with a search for lower electronic states, extrapolated to no smearing. In those the program solves a few k-points and interpolates to the rest, which isn't its default, and the search's trials take a coarser mesh. The other cells' meshes are about as dense. The other methods are such single points on r²SCAN's lowest structures, scaled to their own volume of IrAl: PBEsol (330 eV, lengths × 0.9984) and RPBE (330 eV, lengths × 1.0128). Neighbours are an element's atoms up to 1.25 times as far as its nearest. A segregation energy is a form's energy less that of the guest's lowest form in the perfect crystal, so a negative one means that the boundary binds it. Whether the guest would dissolve or precipitate isn't tested.", "known_errors": "In our tests on 6 cases in conducting compounds, twice the area moved the lowest segregation energy by 0.03 eV on average (3% of the mean size, and at most 0.05 eV), and the change in the work of separation by 0.02 eV on average (2% of the mean size, and at most 0.03 eV). Harder searches on other potentials found a form over 0.05 eV lower, in the bulk or at the boundary, in 1 of 20 random cases, and on the faces in 1 of 20. The wider cells were of NiAl, RuAl and TiN, the searches were in those, ZrN and TaN, and neither had a silicide or an antisite. Perfect IrAl is barely stable against vacancies, and in r²SCAN slightly unstable. ", "lab_check": "Too few measurements could be compared to pass or fail our segregation energies in conducting compounds. Against the only one, a loosely measured free energy in NiAl, r²SCAN bound the guest too strongly, by 438% of the measured size.", "clean_boundary": {"method": "r²SCAN", "crystal": "CsCl type", "sigma": 3, "disorientation_deg": 60.0, "energy_J_m2": 1.556, "excess_volume_A": 0.63, "work_of_separation_J_m2": 3.53, "roomiest_hole_radius_A": 2.11, "roomiest_hole_radius_in_the_bulk_A": 1.67, "repeat_in_coincidence_cells": 1, "found_by": "A search of 949 trials on interatomic potentials, ranked by the learned PET-MAD, varied the grains' slide, the boundary's number of atoms and its repeat, at the crystal's composition. r²SCAN relaxed the lowest candidates, and this is the lowest of those that ended soundly, or the simplest that ties with it."}, "in_the_perfect_crystal": [{"form": "in place of Ir", "r²SCAN": {"site_without_the_guest": {"neighbours": "8 Al at a mean 2.59 Å and 6 Ir at a mean 2.99 Å", "Voronoi_volume_A3": 13.4}, "guest_to_neighbours_A": {"Al": [2.71, 2.71, 2.71, 2.71, 2.71, 2.71, 2.71, 2.71], "Ir": [2.97, 2.97, 2.97, 2.97, 2.97, 2.97]}, "guest_Voronoi_volume_A3": 14.7, "largest_move_of_the_host_A": 0.12, "guest_Bader_charge_e": -0.28}}], "at_the_boundary": [{"form": "in place of Ir, 1.3 Å from the plane (the roomiest site)", "such_places_per_nm2": 12.88, "r²SCAN": {"site_without_the_guest": {"neighbours": "7 Al at a mean 2.62 Å and 4 Ir at a mean 2.87 Å", "Voronoi_volume_A3": 14.3}, "guest_to_neighbours_A": {"Ir": [2.52, 2.91, 2.91, 2.91], "Al": [2.72, 2.76, 2.76, 2.76, 3.03, 3.03, 3.03]}, "guest_Voronoi_volume_A3": 17.1, "largest_move_of_the_host_A": 0.3, "guest_Bader_charge_e": -0.17, "segregation_energy_eV": -3.19}}, {"form": "in place of Ir, 3.0 Å from the plane (the tightest site)", "such_places_per_nm2": 12.88, "r²SCAN": {"site_without_the_guest": {"neighbours": "8 Al at a mean 2.65 Å and 6 Ir at a mean 2.97 Å", "Voronoi_volume_A3": 13.9}, "guest_off_that_site_A": 0.31, "guest_to_neighbours_A": {"Al": [2.7, 2.7, 2.7, 2.78, 2.78, 2.78, 2.87, 2.97], "Ir": [2.79, 2.79, 2.79, 3.14, 3.14, 3.14]}, "guest_Voronoi_volume_A3": 15.3, "largest_move_of_the_host_A": 0.32, "guest_Bader_charge_e": 0.08, "segregation_energy_eV": -1.69}}], "lowest_form": {"segregation_energy_eV": {"r²SCAN": -3.19, "PBEsol": -2.9, "RPBE": -2.81}, "agreement": "The methods agree on the sign. In r²SCAN, PBEsol and RPBE the boundary binds the guest. They span 0.38 eV, or 12% of the largest."}, "cohesion": {"method": "The cell is parted at the weakest cut that was found for the clean boundary (others may be as weak) by 13 Å of vacuum, with a dipole correction, and relaxed. The change in the work of separation is the guest's energy on the faces less that in its lowest form at the boundary (Rice and Wang's measure), so a positive one strengthens it and a negative one embrittles it. This is ideal brittle parting, with no plasticity, and it matters only as far as the guest gathers there. r²SCAN relaxed 3 of the potential's forms on the faces.", "lab_check": "Too few measurements could be compared to pass or fail our changes to cohesion in conducting compounds. r²SCAN had the right sign for 0 of 2 guests that mechanical tests find to strengthen NiAl's boundaries, or for 2 of 2 with the guest left where the cut finds it. No other compound was checked.", "doubts": ["Some of these results are doubtful; see the notes after them."], "with_the_guest_in_its_lowest_form_on_or_just_under_either_face": {"form": "1.4 Å beyond the outermost plane of a face that ends in Ir, with one Ir site left empty 3.1 Å away", "r²SCAN": {"site_without_the_guest": {"neighbours": "4 Al at a mean 2.48 Å and 3 Ir at a mean 2.90 Å"}, "guest_off_that_site_A": 3.12, "guest_to_neighbours_A": {"Ir": [2.65, 2.65, 2.94], "Al": [2.92, 3.3, 3.3]}, "largest_move_of_the_host_A": 0.21, "guest_Bader_charge_e": 0.49, "change_in_work_function_eV": -0.09, "segregation_energy_eV": -6.89}, "change_in_work_of_separation_eV_per_guest": {"r²SCAN": -3.7, "PBEsol": -3.71, "RPBE": -3.45}, "at_this_coverage": {"r²SCAN": {"J_m2": -0.95, "percent_of_the_clean_work": -27.0}}, "agreement": "The methods agree on the sign. In r²SCAN, PBEsol and RPBE it lowers the work of separation of the boundary. They span 0.26 eV, or 7% of the largest."}, "with_the_guest_left_where_that_cut_finds_it": {"form": "in place of Ir, 0.6 Å beyond the outermost plane of a face", "r²SCAN": {"site_without_the_guest": {"neighbours": "4 Al at a mean 2.49 Å and 3 Ir at a mean 2.85 Å"}, "guest_off_that_site_A": 0.64, "guest_to_neighbours_A": {"Al": [2.87, 2.87, 2.87, 2.93], "Ir": [3.15, 3.15, 3.15]}, "largest_move_of_the_host_A": 0.15, "guest_Bader_charge_e": -0.01, "change_in_work_function_eV": -0.5, "segregation_energy_eV": -6.27}, "change_in_work_of_separation_eV_per_guest": {"r²SCAN": -3.07, "PBEsol": -2.98, "RPBE": -2.81}, "at_this_coverage": {"r²SCAN": {"J_m2": -0.79, "percent_of_the_clean_work": -22.4}}, "agreement": "The methods agree on the sign. In r²SCAN, PBEsol and RPBE it lowers the work of this parting, which isn't the easiest. They span 0.26 eV, or 8% of the largest."}, "notes_on_the_results": {"doubts": ["Relaxed again without the guest, the host of the form that the cut leaves ends in another form, 0.33 eV below the clean parted cell in r²SCAN. The guest's energies there count from that host. If it takes that form only once the guest has gone, they're too high by as much.", "In r²SCAN, on the faces, the cell without the guest is magnetic, which may be an artefact.", "So its faces are metastable, and the value of a guest that disturbs them is unsure by up to about 0.3 eV."]}}, "structure": {"about": "The lowest form at the boundary, relaxed in r²SCAN, in Å, from the guest outwards. The boundary is normal to z.", "cell": [[8.467, 0.0, 0.0], [4.234, 7.333, 0.0], [0.0, 0.0, 28.918]], "atoms": "Sn 0.00 0.00 0.00; Ir 0.00 0.00 2.52; Al 0.00 0.00 -2.72; Al 2.27 1.31 -0.85; Al -2.27 1.31 -0.85; Al 0.00 -2.63 -0.85; Ir 0.00 2.36 -1.71; Ir -2.04 -1.18 -1.70; Ir 2.04 -1.18 -1.70; Al 0.00 2.69 1.39; Al 2.33 -1.35 1.39; Al -2.33 -1.35 1.39; Al 2.10 1.21 3.18; Al -2.11 1.21 3.18; Al 0.00 -2.43 3.18; Ir -4.23 -0.01 -0.08; Ir -2.12 -3.66 -0.08; Ir 2.11 1.22 -3.47; Ir -2.11 1.22 -3.47; Ir 0.00 -2.44 -3.47; Ir 0.00 2.44 4.21; Ir 2.12 -1.23 4.21; Ir -2.12 -1.22 4.22; Al 0.00 2.44 -4.28; Al 2.12 -1.22 -4.28; Al -2.12 -1.22 -4.28; Ir 2.12 3.66 2.56; Ir 4.23 0.00 2.56; Al -4.24 -2.45 -0.76; Al -4.23 -0.04 -2.58; Al -2.15 -3.65 -2.58; Al 0.00 0.00 5.03; Al 4.23 2.44 1.31; Ir 0.00 0.00 -5.21; Ir 4.23 2.44 -1.85; Al -4.23 -2.45 3.29; Ir -4.23 -2.45 -3.44; Ir 2.11 1.22 5.90; Ir -2.11 1.22 5.90; Ir 0.00 -2.44 5.90; Ir 4.23 2.44 4.20; Al 2.12 1.22 -6.04; Al -2.12 1.22 -6.04; Al 0.00 -2.45 -6.04; Al 4.23 2.44 -4.34; Al 2.12 3.66 5.04; Al 4.23 0.01 5.04; Ir 2.11 3.67 -5.17; Ir -2.12 3.67 -5.17; Ir -4.24 0.00 -5.17; Al 0.00 2.44 6.74; Al 2.12 -1.22 6.74; Al -2.12 -1.22 6.74; Ir 0.00 2.44 -6.88; Ir 2.12 -1.23 -6.88; Ir -2.12 -1.23 -6.88; Ir -6.35 -3.67 -0.08; Ir 0.00 0.00 7.62; Ir -4.23 -2.45 5.92; Al -6.32 -3.65 -2.58; Ir 6.35 3.66 2.56; Al -4.24 -2.45 -6.03; Al 0.00 0.00 -7.78; Al 4.23 2.44 6.73; Ir 4.23 2.44 -6.89; Ir 2.12 3.66 7.62; Ir -2.12 3.66 7.62; Ir -4.23 0.00 7.62; Al 2.12 1.22 8.46; Al -2.12 1.22 8.47; Al 0.00 -2.45 8.47; Al 2.11 3.67 -7.77; Al -2.12 3.67 -7.77; Al -4.24 -0.01 -7.77; Al 6.34 3.66 5.04; Ir 2.11 1.22 -8.59; Ir -2.12 1.22 -8.59; Ir 0.00 -2.45 -8.59; Ir 0.00 2.44 9.32; Ir 2.11 -1.23 9.32; Ir -2.12 -1.23 9.32; Al 0.00 2.44 -9.47; Al 2.11 -1.23 -9.47; Al -2.12 -1.23 -9.47; Al -4.23 -2.45 8.47; Ir -4.24 -2.45 -8.59; Al 0.00 0.00 10.20; Ir 0.00 0.00 -10.29; Ir 4.23 2.44 9.32; Al 4.23 2.44 -9.47; Al 2.12 3.66 10.20; Al 4.23 0.00 10.20; Ir 2.11 3.66 -10.28; Ir 4.23 0.00 -10.28; Ir 2.11 1.22 11.03; Ir -2.12 1.22 11.03; Ir 0.00 -2.45 11.03; Al 2.11 1.22 -11.28; Al -2.12 1.22 -11.28; Al 0.00 -2.45 -11.28; Ir -4.24 -2.45 11.03; Al 0.00 2.44 11.90; Al 2.11 -1.23 11.90; Al -2.12 -1.23 11.90; Ir 0.00 2.44 -11.95; Ir 2.11 -1.23 -11.95; Ir -2.12 -1.23 -11.95; Al -4.24 -2.45 -11.28; Al 6.35 3.66 10.20; Ir 6.35 3.66 -10.28; Ir 0.00 0.00 12.72; Al 4.23 2.44 11.90; Ir 4.23 2.44 -11.95; Al 0.00 0.00 -13.24; Ir 2.11 3.66 12.72; Ir 4.23 0.00 12.72; Al 2.11 3.66 -13.24; Al 4.23 0.00 -13.24; Al 2.11 1.22 13.72; Al -2.12 1.22 13.72; Al 0.00 -2.45 13.72; Al -4.24 -2.45 13.72; Ir 0.00 2.44 14.39; Ir 2.11 -1.23 14.39; Ir -2.12 -1.23 14.39; Ir 6.35 3.66 12.72; Al 6.35 3.66 -13.24; Ir 4.23 2.44 14.39"}, "run_times": ["relaxations with the learned potential PET-MAD, which propose the guest's sites, 3 runs (128 atoms): 48 to 130 s each on 16 vCPUs (AMD EPYC, Intel Xeon).", "r²SCAN relaxation, 6 runs (128 atoms): 106 to 446 s each on 8 vCPUs (AMD EPYC, AMD EPYC 9755, Intel Xeon).", "r²SCAN single point, with a search for lower electronic states, in the DFT code, 2 runs (128 atoms): 34 to 38 s each on one H200.", "r²SCAN single point, with a search for lower electronic states, in the DFT code, 3 runs (128 atoms): 497 to 652 s each on 16 vCPUs (AMD EPYC, AMD EPYC 9755, Intel Xeon).", "PBEsol stresses of the perfect crystal, for its lattice, in the DFT code (2 atoms): 8 s on 16 vCPUs (AMD EPYC).", "PBEsol single point, with a search for lower electronic states, in the DFT code, 2 runs (128 atoms): 79 to 474 s each on 16 vCPUs (AMD EPYC, Intel Xeon).", "PBEsol single point, with a search for lower electronic states, in the DFT code, 2 runs (128 atoms): 16 to 23 s each on one H200.", "RPBE stresses of the perfect crystal, for its lattice, in the DFT code (2 atoms): 8 s on 16 vCPUs (AMD EPYC).", "RPBE single point, with a search for lower electronic states, in the DFT code, 2 runs (128 atoms): 115 to 146 s each on 16 vCPUs (AMD EPYC, Intel Xeon).", "RPBE single point, with a search for lower electronic states, in the DFT code, 2 runs (128 atoms): 22 to 29 s each on one H200.", "PBEsol single point, with a search for lower electronic states, in the DFT code, 4 runs (128 atoms): 19 to 30 s each on one H100.", "RPBE single point, with a search for lower electronic states, in the DFT code, 4 runs (128 atoms): 17 to 33 s each on one H100.", "r²SCAN relaxation, 3 runs (128 atoms): 13 to 22 s each on one H100.", "r²SCAN relaxation, 3 runs (128 atoms): 292 to 413 s each on 16 vCPUs (AMD EPYC, Intel Xeon).", "r²SCAN single point, with a search for lower electronic states, in the DFT code, 3 runs (128 atoms): 55 to 63 s each on one H100.", "r²SCAN single point, with a search for lower electronic states, in the DFT code, in which at least one calculation stopped for want of memory (128 atoms): 933 s on 16 vCPUs (AMD EPYC).", "r²SCAN single point, with a search for lower electronic states, in the DFT code (128 atoms): 2,260 s on 32 vCPUs (Intel Xeon)."]}